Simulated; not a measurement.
{"formula": "Ca2Au3In", "space_group": "Fmmm", "property": "electric field gradients and quadrupole couplings", "method": {"name": "r²SCAN", "program": "dft", "known_error": "These runs use's own PAW data, which differ from the ground state's."}, "notes": ["The gradients are for atoms at rest. Vzz is the tensor's principal value of largest size. A coupling is the size of eQVzz/h, for the isotope's tabulated quadrupole moment Q (Stone, IAEA, INDC(NDS)-0833, 2021). A site's number counts its element's sites in the structure's order.", "Spin–orbit coupling is left out, which can move the gradients at and beside Au and In. In our tests it moved some heavy elements' by next to nothing, and Bi's in Bi₂Se₃ by over half."], "caution": "Some of these results are doubtful; see the notes after them.", "structure": {"cell": {"a": 7.123, "b": 9.549, "c": 16.374}, "sites": [["Ca", "8f", 0.25, 0.25, 0.25], ["Ca", "8g", 0.2409, 0, 0], ["Au", "8i", 0, 0, 0.1673], ["Au", "16m", 0, 0.2471, 0.4156], ["In", "8i", 0, 0, 0.3334]], "relaxed_in": "r²SCAN", "starting_structure": "a calculated one from the Alexandria database"}, "values": {"sites": {"Ca1": {"Vzz_1e21_V_per_m2": -0.09, "asymmetry": 0.88, "isotope": "43Ca", "quadrupole_coupling_size_MHz": 0.093, "highest_NQR_line_MHz": 0.018}, "Ca2": {"Vzz_1e21_V_per_m2": 0.19, "asymmetry": 0.95, "isotope": "43Ca", "quadrupole_coupling_size_MHz": 0.192, "highest_NQR_line_MHz": 0.037}, "Au1": {"Vzz_1e21_V_per_m2": 25.6, "asymmetry": 0.45, "Vzz_axis": "along a", "isotope": "197Au", "quadrupole_coupling_size_MHz": 338, "highest_NQR_line_MHz": 175}, "Au2": {"Vzz_1e21_V_per_m2": 29.7, "asymmetry": 0.47, "Vzz_axis": "along a", "isotope": "197Au", "quadrupole_coupling_size_MHz": 393, "highest_NQR_line_MHz": 204}, "In": {"Vzz_1e21_V_per_m2": 25.2, "asymmetry": 0.06, "isotope": "115In", "quadrupole_coupling_size_MHz": 470, "highest_NQR_line_MHz": 78.3}}}, "ground_state": {"method": "r²SCAN", "program": "dft", "energy_above_hull_meV_per_atom": 57, "magnetic_order": "none"}, "notes_on_the_results": {"notes": ["By Löwdin's projections in the DFT code, Au1's d orbitals hold 9.69 electrons, and dxy + dx²−y² − (dxz + dyz)/2 − dz² is −0.02, with z along the axis of Vzz; Au2's d orbitals hold 9.71 electrons, and dxy + dx²−y² − (dxz + dyz)/2 − dz² is −0.05, with z along the axis of Vzz. These counts move charge from anions to cations, so they compare only between sites with like neighbours, and to about 0.03 electron. A positive imbalance makes Vzz more positive, but uneven p orbitals, which aren't counted, often outweigh it.", "The gradient at Au1 and Au2 is less sure than the known error says. Those of linear gold(I) were 11 to 38% too small, and those of square-planar gold(III) up to 1.9 mm/s off, most of all where the measured one is near zero.", "At Ca1, Ca2 and In, a coarser mesh of k-points may change the gradient by up to a quarter, or by 0.04 × 10²¹ V/m² where it is small.", "Where the asymmetry is near 1, Vzz's sign and axis say little."]}, "run_times": {"this_property": ["r²SCAN single point with electric field gradients (12 atoms, 720 k-points): 76 s on 4 vCPUs (Intel Xeon).", "r²SCAN single point with electric field gradients on a coarser k-mesh as a check (12 atoms, 320 k-points): 50 s on 4 vCPUs (Intel Xeon).", "r²SCAN single point (12 atoms, 320 k-points): 13 s on 16 vCPUs (AMD EPYC).", "Together these used 12 vCPU-minutes."]}}